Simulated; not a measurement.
{"formula": "YMn4B4", "space_group": "P2/c", "property": "orbital make-up of the electronic states", "method": {"name": "r²SCAN, with Löwdin's projections of the states", "program": "our DFT code", "known_error": "In our tests on 61 crystals, our DFT code and VASP agreed within 0.05 eV on a centre and 1 point on a share nine times in ten, but another choice of orbitals often changes a share by 10 to 60% of itself, and typically moves a centre by 0.1 eV, or by 0.3 for an early metal's d and 0.7 for a metal's p."}, "notes": ["Our DFT code projects the states on free atoms' orbitals, made orthogonal by Löwdin's method, and our own script averages over energy, so counts and shares are approximate.", "A shell's centre is the mean energy of the middle 80% of its filled states, over all its element's atoms, and its marks are the means around their 10% and 90% points. Its count includes its share of the bonds, so a formally empty shell has one too.", "Energies are from the Fermi level, and states are counted down to −12 eV, or −17 for Y 4d and B 2p. A shell may have gaps between its marks, so its centre is a mean and needn't be a level. Weight in a distant band can pull a mark far out, and the centre too.", "Densities of states are of both spins, and are converged to about 5%, except beside narrow peaks and in dips. Those at the Fermi level are averaged over about 0.1 eV, so beside a steep edge they take in its tail.", "The rest of the states lies in shells that aren't named, such as most elements' outer s, or in no orbital, as between the atoms. Most metals' empty p shells aren't projected on, so their neighbours' counts and shares take in part of that weight.", "The d shell of Y is wide enough to take in part of the neighbours' states, so its weight in the filled states and at the Fermi level can be too high.", "The remaining notes are on the crystal's structure and ground state.", "r²SCAN can give a metal moments that are too large, or that the real one lacks, and can choose the wrong order."], "caution": "The crystal's structure or ground state is in some doubt; see the notes after the results.", "structure": {"cell": {"a": 7.087, "b": 3.943, "c": 9.944, "beta": 134.55}, "sites": [["Y", "2e", 0, 0.2189, 0.25], ["Mn", "4g", 0.2513, 0.1333, 0.1211], ["Mn", "4g", 0.4761, 0.3683, 0.862], ["B", "4g", 0.1259, 0.3603, 0.5761], ["B", "4g", 0.4893, 0.1329, 0.0642]], "relaxed_in": "r²SCAN", "starting_structure": "a calculated one from the Alexandria database"}, "values": {"filled_shells": {"Y 4d": {"electrons_per_atom": 2.0, "centre_eV": -3.11, "lower_mark_eV": -8.3, "upper_mark_eV": -0.6}, "Mn 3d": {"electrons_per_atom": 5.8, "centre_eV": -2.37, "lower_mark_eV": -4.9, "upper_mark_eV": -0.6}, "B 2p": {"electrons_per_atom": 2.7, "centre_eV": -3.82, "lower_mark_eV": -7.2, "upper_mark_eV": -1.4}}, "states_at_the_fermi_level_per_eV_per_atom": 0.33, "mean_states_per_eV_per_atom_in_ranges_from_the_fermi_level": {"−1.5 to 0 eV": 0.72, "−0.3 to 0 eV": 0.55, "0 to 0.3 eV": 0.35, "0 to 1.5 eV": 0.52}, "shares_at_the_fermi_level_percent": {"Mn 3d": 76, "B 2p": 12, "Y 4d": 7, "the rest": 5}, "states_at_the_fermi_level_per_eV_per_atom_of_its_element": {"Y 4d": 0.22, "Mn 3d": 0.57, "B 2p": 0.09}}, "ground_state": {"method": "r²SCAN", "program": "our DFT code", "energy_above_hull_meV_per_atom": 78, "magnetic_order": "antiferromagnetic"}, "notes_on_the_results": {"notes": ["Within 1.5 eV of the Fermi level the density of states, per eV and atom and averaged over about 0.1 eV, is highest (0.94) at −1.15 eV. Within 1.5 eV of the Fermi level it is lowest (0.30) at +0.05 eV.", "The remaining notes are on the crystal's structure and ground state.", "The crystal's relaxation began in space group P4_2/n with 18 atoms in the primitive cell, and didn't keep that symmetry.", "Learned potentials relaxed some other structures of this formula and put them higher, and DFT didn't calculate them, so one may still be lower.", "Against the structure on which the magnetic orders were first compared, the lowest one's relaxation strains the crystal by up to 1.8% and shifts atoms by up to 0.12 Å."]}, "run_times": {"this_property": ["Our DFT code, r²SCAN single point with density of states (18 atoms, 225 k-points, 1,700-point k-mesh for the density of states, spin-polarised): 15 min on 16 vCPUs (AMD EPYC)."]}}